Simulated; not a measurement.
{"formula": "Bi2AuO5", "space_group": "P4/ncc", "property": "orbital make-up of the electronic states", "method": {"name": "r²SCAN, with Löwdin's projections of the states", "program": "our DFT code", "known_error": "In our tests on 61 crystals, our DFT code and VASP agreed within 0.05 eV on a centre and 1 point on a share nine times in ten, but another choice of orbitals often changes a share by 10 to 60% of itself, and typically moves a centre by 0.1 eV, or by 0.3 for an early metal's d and 0.7 for a metal's p."}, "notes": ["Our DFT code projects the states on free atoms' orbitals, made orthogonal by Löwdin's method, and our own script averages over energy, so counts and shares are approximate.", "A shell's centre is the mean energy of the middle 80% of its filled states, over all its element's atoms, and its marks are the means around their 10% and 90% points. Its count includes its share of the bonds, so a formally empty shell has one too.", "What a shell has below the lowest energy that is counted, as in the 2s bands of N, O and F, is left out, so its count can be short.", "Energies are from the Fermi level, and states are counted down to −12 eV, or −17 for Bi 6s. A shell may have gaps between its marks, so its centre is a mean and needn't be a level. Weight in a distant band can pull a mark far out, and the centre too.", "Densities of states are of both spins, and are converged to about 5%, except beside narrow peaks and in dips. Those at the Fermi level are averaged over about 0.1 eV, so beside a steep edge they take in its tail.", "The rest of the states lies in shells that aren't named, such as most elements' outer s, or in no orbital, as between the atoms. Most metals' empty p shells aren't projected on, so their neighbours' counts and shares take in part of that weight.", "These states are calculated without spin–orbit coupling, which would split Au 5d and Bi 6p."], "values": {"filled_shells": {"Bi 6s": {"electrons_per_atom": 1.7, "centre_eV": -8.71, "lower_mark_eV": -10.4, "upper_mark_eV": -1.3}, "Bi 6p": {"electrons_per_atom": 1.2, "centre_eV": -4.1, "lower_mark_eV": -6.5, "upper_mark_eV": -1.9}, "Au 5d": {"electrons_per_atom": 8.7, "centre_eV": -4.72, "lower_mark_eV": -6.7, "upper_mark_eV": -1.3}, "O 2p": {"electrons_per_atom": 4.9, "centre_eV": -3.1, "lower_mark_eV": -6.6, "upper_mark_eV": -1.0}}, "states_at_the_fermi_level_per_eV_per_atom": 0.44, "mean_states_per_eV_per_atom_in_ranges_from_the_fermi_level": {"−1.5 to 0 eV": 0.53, "−0.3 to 0 eV": 0.47, "0 to 0.3 eV": 0.32, "0 to 1.5 eV": 0.084}, "shares_at_the_fermi_level_percent": {"O 2p": 71, "Bi 6s": 17, "Au 5d": 9, "Bi 6p": 2, "the rest": 2}, "states_at_the_fermi_level_per_eV_per_atom_of_its_element": {"Bi 6s": 0.29, "Bi 6p": 0.03, "Au 5d": 0.3, "O 2p": 0.49}}, "structure": {"origin_choice": 2, "cell": {"a": 8.665, "c": 5.772}, "sites": [["Bi", "8f", 0.1026, 0.8974, 0.25], ["Au", "4c", 0.25, 0.25, 0.102], ["O", "4b", 0.75, 0.25, 0], ["O", "16g", 0.0358, 0.171, 0.1151]], "relaxed_in": "r²SCAN", "starting_structure": "a calculated one from the Materials Project"}, "ground_state": {"method": "r²SCAN", "program": "our DFT code", "energy_above_hull_meV_per_atom": 27, "magnetic_order": "none"}, "notes_on_the_results": {"notes": ["Within 1.5 eV of the Fermi level the density of states, per eV and atom and averaged over about 0.1 eV, is highest (0.90) at −1.40 eV. Within 1.5 eV of the Fermi level it is lowest (0.000) at +1.20 eV.", "The remaining notes are on the crystal's structure and ground state.", "The ground state's Fermi level lies about 0.6 eV below a gap of about 1.1 eV, with 4 holes between them for every 32 atoms."]}, "run_times": {"this_property": ["Our DFT code, r²SCAN single point with density of states (32 atoms, 96 k-points, 768-point k-mesh for the density of states): 68 s on 16 vCPUs (Intel Xeon)."]}}